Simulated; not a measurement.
{"material": "amorphous SiO₂/largely crystalline HfO₂ with an oxide layer of 75% Ho and 25% Ba", "family": "dipole layers between amorphous silica and largely crystalline hafnia", "design": {"dopant": "Ba", "codopant": "Ho", "share": 75}, "added_cations_1e14_per_cm2": {"Ba": 1.81, "Ho": 5.44}, "method": "Learned potentials made this structure. NEP89 quenched the two films, and PET-MAD relaxed them, and then, with every mass set to 25 u, melted the middle of the stack at 5000 K, held it at 3200 K for 4.5 ps, cooled it to 1400 K in 9 ps and then to 100 K, and relaxed it. r²SCAN in our DFT code at 500 eV (PAW, Γ point, dipole correction) then relaxed it for up to 12 steps, towards 0.12 eV/Å. Atoms tagged 0 stayed where the potentials put them, and those tagged 2 moved as one body. The undoped stacks' and crystalline oxides' values were calculated beforehand in our DFT code, with the same PAW files. A threshold shift is the vacuum step of a blank, which is the same stack with a layer of HfO₂, less this stack's. The learned potential is poor for open 4f shells, so it melted Y in place of Ho, and only the DFT relaxation tells the two apart. There Ho is trivalent, with its 4f electrons held in the core, so their levels are left out of the gap.", "check_against_measurements": "This method missed its check: for six elements, differences between mean shifts were 0.32 V off, where 0.25 was allowed and predicting no change gives 0.44. That supports a large change's direction, and not its size. The other quantities are unchecked. No measured shift was compared for Ba. No measured shift was compared for Ho.", "limits": "There is no silicon channel, gate metal or fixed charge, and the layer was put at the interface by hand. The potentials have no explicit long-range electrostatics. PET-MAD's energies favour large dipoles more than r²SCAN's do, so it probably exaggerates differences between layers. The slab's free faces can set its gap. The melt's height is fixed by an assumed volume for each oxide, which the added thickness mostly repeats.", "note": "This is one small glass. Its step scatters from glass to glass by 0.6 to 1.2 V, depending on the layer, so only the mean of many is a prediction. A state's shares are as our DFT code divides it among the atoms, and another division would give other shares.", "caution": "Some of these results are doubtful; see the notes after them.", "zero_of_the_shifts": "The blank only adds HfO₂ to HfO₂, which should shift nothing, yet its vacuum step lies 0.26 ± 0.05 V from that of the stack with no layer, for an unknown cause. So the zero of these shifts is unsure by about that much, and those from the blank were mostly more negative than the measured ones.", "threshold_shift_of_all_cells_V": {"mean": -0.553, "standard_error": 0.078, "cells": 128, "mean_from_the_stack_with_no_layer": -0.289}, "r2SCAN": {"vacuum_step_hafnia_less_silica_eV": -0.728, "slab_gap_eV": 4.309, "highest_filled_state_shares": {"O": 0.94, "Si": 0.04, "Hf": 0.0, "Ho": 0.01, "Ba": 0.0}, "lowest_empty_state_shares": {"O": 0.4, "Si": 0.0, "Hf": 0.6, "Ho": 0.0, "Ba": 0.0}, "threshold_shift_V": -1.178, "largest_force_left_eV_per_angstrom": 0.066, "dopants": {"Ba": {"effective_coordination_number": 5.08, "oxygen_bond_angstrom": 2.721, "share_of_its_oxygens_on_Si": 0.73, "share_of_its_oxygens_on_Hf": 0.36}, "Ho": {"effective_coordination_number": 5.31, "oxygen_bond_angstrom": 2.249, "share_of_its_oxygens_on_Si": 0.5, "share_of_its_oxygens_on_Hf": 0.54}}, "Si_O_Si_bridges": 41, "oxygens_on_one_Si": 14, "O_O_bonds": 0}, "structure_from_the_learned_potentials": {"cell_angstrom": [10.5, 10.5, 29.0], "elements": "O O O O O Si O Si O O O O Si O Si O Si O Si O O O O Si O Si Si Si O Si O O O Si O Si Si O Si Si O O Si O O Si O Si O O O O O O O Si Si O O O O Si O O O O O O Si O O Si O Hf O O O O Hf Hf O O Hf O O Hf O O Hf O Hf O O O O O Hf O Hf O O O O O O O Hf O O O Hf Hf Hf O O Hf O Hf Hf O O O Hf Hf Hf O O O O O O Hf Hf Hf O O Hf O O O O O O Hf O Ho Ho O Ho O Ho O O O O O O Ba O Ba Ho O Ho", "tags": "0001011101010110011000000001011011100000001011011100110001011111101111011222212112112211212122221211222212212112211212122211112221121112111112121111111111111111111", "positions_angstrom": [[1.98, 3.914, 7.818], [7.871, 2.614, 7.935], [5.545, 5.747, 6.44], [4.486, 7.492, 9.679], [4.013, 0.08, 5.859], [1.681, 1.445, 12.038], [3.322, 4.849, 10.421], [0.191, 2.307, 16.286], [9.98, 6.447, 5.058], [5.326, 1.08, 12.46], [4.756, 4.007, 8.207], [2.968, 2.399, 12.272], [0.583, 4.335, 8.547], [6.47, 9.134, 10.329], [3.495, 8.01, 10.882], [0.914, 9.46, 8.797], [7.845, 2.907, 6.32], [7.088, 7.753, 18.198], [2.163, 10.401, 9.4], [8.814, 4.104, 5.799], [8.344, 1.584, 5.485], [6.611, 7.559, 8.117], [1.002, 4.284, 5.404], [5.262, 9.753, 6.476], [1.362, 9.98, 6.283], [8.335, 0.04, 6.007], [10.143, 5.045, 5.898], [6.456, 4.269, 13.514], [5.351, 8.254, 5.852], [7.882, 6.747, 13.137], [5.334, 5.076, 16.693], [2.798, 0.661, 8.111], [8.082, 6.336, 11.486], [9.345, 1.53, 11.988], [1.527, 0.448, 13.262], [9.176, 7.733, 5.696], [5.084, 4.227, 6.638], [10.095, 8.07, 6.993], [2.203, 3.553, 6.23], [0.196, 9.522, 7.348], [6.27, 3.27, 6.07], [4.989, 9.603, 8.062], [4.591, 2.429, 12.135], [9.394, 0.018, 7.262], [8.806, 2.295, 13.258], [4.694, 4.269, 9.811], [2.123, 1.965, 5.924], [1.938, 5.47, 11.042], [8.664, 1.718, 10.461], [5.951, 5.246, 10.206], [6.756, 10.362, 6.347], [8.835, 9.25, 5.078], [2.153, 7.092, 10.963], [4.191, 8.215, 12.297], [10.26, 2.956, 8.72], [2.582, 0.539, 6.512], [6.294, 7.138, 6.569], [3.105, 9.465, 10.261], [7.734, 7.048, 5.888], [9.222, 6.193, 13.896], [8.395, 4.304, 9.836], [7.383, 4.993, 10.869], [7.321, 4.005, 12.154], [1.406, 5.006, 12.473], [1.623, 0.94, 10.479], [10.331, 5.324, 7.5], [4.968, 2.89, 10.611], [0.787, 5.112, 9.927], [8.757, 2.824, 9.271], [4.973, 3.653, 13.241], [3.7, 4.014, 5.821], [5.644, 8.496, 9.114], [6.935, 10.235, 17.781], [1.738, 7.376, 22.415], [5.235, 0.693, 23.942], [10.487, 1.006, 22.116], [5.234, 3.5, 23.88], [5.225, 7.728, 16.484], [8.738, 2.126, 22.41], [6.848, 8.978, 16.27], [0.036, 2.669, 17.927], [1.735, 0.693, 23.937], [3.369, 3.6, 19.741], [8.687, 10.068, 19.878], [5.239, 8.753, 23.888], [5.238, 7.377, 22.419], [1.595, 5.967, 16.681], [0.139, 10.38, 18.212], [3.488, 10.041, 23.514], [1.838, 10.16, 20.011], [10.489, 10.043, 23.512], [7.371, 2.85, 17.93], [3.487, 1.007, 22.122], [8.738, 5.94, 23.94], [5.233, 5.939, 23.942], [6.991, 8.785, 21.937], [1.894, 0.991, 18.342], [10.487, 6.259, 22.12], [7.136, 4.374, 16.667], [5.242, 7.607, 20.126], [1.736, 5.939, 23.935], [3.487, 6.26, 22.12], [1.734, 3.5, 23.875], [6.987, 6.261, 22.127], [3.107, 2.663, 18.065], [3.481, 3.529, 21.925], [10.485, 4.789, 23.504], [5.224, 10.206, 20.025], [10.487, 8.78, 21.934], [3.731, 5.367, 18.902], [10.482, 3.454, 19.834], [3.483, 4.79, 23.506], [5.236, 2.125, 22.413], [8.987, 4.792, 19.805], [6.728, 5.299, 18.861], [6.989, 10.043, 23.518], [5.245, 2.86, 20.187], [1.736, 2.125, 22.406], [6.875, 9.163, 19.782], [1.74, 8.751, 23.884], [8.736, 3.501, 23.878], [10.482, 3.531, 21.921], [1.881, 6.416, 18.582], [5.194, 6.609, 18.163], [0.023, 9.059, 19.773], [8.721, 2.282, 20.223], [6.985, 3.534, 21.927], [6.987, 1.01, 22.128], [8.739, 8.752, 23.892], [3.343, 10.258, 17.86], [7.627, 8.309, 13.086], [6.985, 4.79, 23.511], [7.102, 3.562, 19.82], [3.575, 9.135, 19.781], [8.734, 7.631, 20.351], [8.742, 0.694, 23.939], [8.588, 6.446, 18.767], [1.704, 2.275, 20.23], [1.703, 7.643, 20.267], [0.351, 3.587, 15.324], [9.442, 1.327, 15.98], [3.496, 8.783, 21.932], [10.406, 7.424, 18.301], [8.738, 7.379, 22.42], [9.5, 10.459, 12.282], [10.418, 10.273, 14.59], [8.688, 0.964, 18.137], [1.272, 8.719, 15.39], [3.446, 9.027, 16.073], [8.634, 5.707, 16.832], [5.796, 9.535, 12.728], [5.502, 9.734, 14.985], [1.527, 1.373, 16.238], [8.779, 8.792, 15.694], [7.121, 3.672, 14.839], [0.32, 2.391, 11.912], [1.43, 4.792, 19.681], [3.097, 3.971, 15.712], [6.544, 5.911, 13.648], [8.958, 8.757, 10.507], [10.092, 4.102, 13.362], [3.365, 7.782, 18.167], [10.321, 7.108, 15.88]]}, "structure_after_r2SCAN": {"cell_angstrom": [10.5, 10.5, 29.0], "elements": "O O O O O Si O Si O O O O Si O Si O Si O Si O O O O Si O Si Si Si O Si O O O Si O Si Si O Si Si O O Si O O Si O Si O O O O O O O Si Si O O O O Si O O O O O O Si O O Si O Hf O O O O Hf Hf O O Hf O O Hf O O Hf O Hf O O O O O Hf O Hf O O O O O O O Hf O O O Hf Hf Hf O O Hf O Hf Hf O O O Hf Hf Hf O O O O O O Hf Hf Hf O O Hf O O O O O O Hf O Ho Ho O Ho O Ho O O O O O O Ba O Ba Ho O Ho", "tags": "0001011101010110011000000001011011100000001011011100110001011111101111011222212112112211212122221211222212212112211212122211112221121112111112121111111111111111111", "positions_angstrom": [[1.98, 3.914, 7.818], [7.871, 2.614, 7.935], [5.545, 5.747, 6.44], [4.444, 7.535, 9.664], [4.013, 0.08, 5.859], [1.661, 1.452, 11.97], [3.313, 4.905, 10.402], [0.023, 2.338, 15.977], [9.98, 6.447, 5.058], [5.289, 1.169, 12.428], [4.756, 4.007, 8.207], [2.922, 2.439, 12.23], [0.583, 4.335, 8.547], [6.45, 9.17, 10.298], [3.46, 8.043, 10.878], [0.914, 9.46, 8.797], [7.845, 2.907, 6.32], [7.013, 7.765, 17.841], [2.145, 10.425, 9.394], [8.814, 4.104, 5.799], [8.344, 1.584, 5.485], [6.611, 7.559, 8.117], [1.002, 4.284, 5.404], [5.262, 9.753, 6.476], [1.362, 9.98, 6.283], [8.335, 0.04, 6.007], [10.143, 5.045, 5.898], [6.388, 4.372, 13.333], [5.351, 8.254, 5.852], [7.823, 6.838, 12.957], [5.224, 5.094, 16.346], [2.798, 0.661, 8.111], [8.015, 6.461, 11.303], [9.305, 1.565, 11.952], [1.556, 0.352, 13.094], [9.176, 7.733, 5.696], [5.084, 4.227, 6.638], [10.095, 8.07, 6.993], [2.203, 3.553, 6.23], [0.196, 9.522, 7.348], [6.27, 3.27, 6.07], [4.989, 9.603, 8.062], [4.538, 2.489, 12.061], [9.394, 0.018, 7.262], [8.7, 2.437, 13.099], [4.667, 4.308, 9.781], [2.123, 1.965, 5.924], [1.929, 5.5, 11.031], [8.656, 1.714, 10.408], [5.917, 5.316, 10.086], [6.756, 10.362, 6.347], [8.835, 9.25, 5.078], [2.121, 7.124, 10.951], [4.174, 8.241, 12.282], [10.26, 2.956, 8.72], [2.582, 0.539, 6.512], [6.294, 7.138, 6.569], [3.072, 9.516, 10.295], [7.734, 7.048, 5.888], [9.184, 6.276, 13.652], [8.404, 4.352, 9.753], [7.36, 5.088, 10.717], [7.274, 4.114, 11.997], [1.41, 5.022, 12.46], [1.584, 1.024, 10.39], [10.331, 5.324, 7.5], [4.93, 2.913, 10.54], [0.775, 5.117, 9.927], [8.754, 2.844, 9.252], [4.894, 3.789, 13.072], [3.7, 4.014, 5.821], [5.634, 8.496, 9.102], [6.874, 10.243, 17.46], [1.64, 7.405, 22.038], [5.138, 0.722, 23.566], [10.39, 1.036, 21.74], [5.137, 3.529, 23.504], [5.193, 7.743, 16.118], [8.641, 2.155, 22.033], [6.837, 8.988, 15.954], [-0.079, 2.671, 17.607], [1.638, 0.723, 23.561], [3.269, 3.608, 19.351], [8.604, 10.092, 19.541], [5.142, 8.782, 23.512], [5.141, 7.406, 22.042], [1.526, 5.943, 16.344], [0.028, 10.385, 17.836], [3.391, 10.071, 23.137], [1.742, 10.185, 19.636], [10.392, 10.073, 23.136], [7.264, 2.844, 17.606], [3.39, 1.037, 21.746], [8.641, 5.97, 23.563], [5.136, 5.969, 23.566], [6.894, 8.814, 21.561], [1.785, 1.003, 17.979], [10.39, 6.289, 21.744], [7.03, 4.4, 16.399], [5.153, 7.629, 19.756], [1.639, 5.969, 23.559], [3.39, 6.29, 21.743], [1.636, 3.53, 23.498], [6.89, 6.29, 21.75], [2.98, 2.684, 17.675], [3.384, 3.559, 21.548], [10.388, 4.818, 23.128], [5.128, 10.213, 19.654], [10.39, 8.81, 21.558], [3.653, 5.391, 18.569], [10.389, 3.489, 19.485], [3.386, 4.819, 23.13], [5.139, 2.155, 22.037], [8.892, 4.814, 19.441], [6.642, 5.317, 18.5], [6.891, 10.072, 23.142], [5.144, 2.882, 19.815], [1.639, 2.154, 22.03], [6.79, 9.178, 19.419], [1.643, 8.78, 23.507], [8.639, 3.531, 23.502], [10.385, 3.56, 21.545], [1.818, 6.426, 18.222], [5.107, 6.625, 17.794], [-0.072, 9.074, 19.398], [8.627, 2.302, 19.859], [6.888, 3.564, 21.551], [6.89, 1.04, 21.752], [8.642, 8.782, 23.515], [3.245, 10.288, 17.487], [7.56, 8.396, 12.966], [6.888, 4.82, 23.135], [7.006, 3.586, 19.467], [3.483, 9.151, 19.405], [8.642, 7.659, 19.978], [8.645, 0.723, 23.563], [8.513, 6.465, 18.404], [1.608, 2.289, 19.856], [1.625, 7.669, 19.89], [0.209, 3.647, 15.07], [9.277, 1.36, 15.688], [3.399, 8.813, 21.556], [10.333, 7.422, 17.94], [8.641, 7.409, 22.043], [9.447, 10.51, 12.299], [10.456, 10.269, 14.511], [8.583, 0.997, 17.834], [1.269, 8.686, 15.178], [3.432, 9.03, 15.738], [8.55, 5.716, 16.486], [5.756, 9.62, 12.576], [5.467, 9.809, 14.75], [1.332, 1.363, 15.866], [8.805, 8.812, 15.464], [7.061, 3.691, 14.596], [0.296, 2.388, 11.908], [1.343, 4.803, 19.3], [2.965, 3.989, 15.289], [6.498, 6.005, 13.484], [8.961, 8.884, 10.469], [9.981, 4.183, 13.168], [3.295, 7.802, 17.774], [10.286, 7.103, 15.589]]}, "notes_on_the_results": {"known_limit": "Where our DFT code holds a lanthanide's 4f shell in the core, it uses pslibrary's PAW files with an added f projector. That projector was set by agreement with VASP, so a repeat in VASP isn't wholly independent. "}, "run_times": ["melt and quench of 2 cells with the learned potential PET-MAD, 64 runs (163 atoms): 2,783 to 5,676 s each on 4 vCPUs (AMD EPYC, Intel Xeon).", "r²SCAN relaxation in our DFT code, 128 runs (163 atoms): 131 to 1,271 s each on 16 vCPUs (AMD EPYC, Intel Xeon).", "HSE06 single point in our DFT code, 4 runs (163 atoms): 660 to 1,453 s each on 16 vCPUs (Intel Xeon)."]}